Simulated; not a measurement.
{"property": "migration barrier of a dopant or an impurity", "host": "Ga2O3", "host_structure": "β-phase", "guest": "Ar", "defect": "interstitial Ar", "charge": 0, "unpaired_electrons": 0, "choice_of_charge": "Only this charge was tried. It needn't be the stable one at a given Fermi level.", "definition": "The highest point of the lowest path that was found on which the guest can travel without end in at least one direction, counted from the defect's lowest form (a form is a relaxed local minimum), at a fixed charge and spin. As for diffusion in equilibrium, the path needn't pass through that form, though a guest that starts there has to get out of it first. The guest may take a host atom's site while that atom stays beside it (within 3.3 Å for the lowest form, unless the path has a lower one, and about 4.5 Å on the way, or 0.3 Å more in the larger cell). It leaves out the energy to form the defect, and any trapping at others.", "method": "Plane-wave PAW DFT in our DFT code, on the host's r²SCAN lattice, with the supercell fixed and all atoms free. Forms were relaxed from many starts and joined by climbing-image elastic bands, in r²SCAN at 420 eV, in 90 sites with one mean-value k-point. The search then went on from its low forms and hops in 240 sites with one mean-value k-point. In all it took 99 relaxations and 60 bands in r²SCAN. r²SCAN's barrier is from single points on the deciding structures, at 520 eV with 2×2×2 k-points. HSE06's adds to each of those the change from r²SCAN to HSE06 in the 90-site cell, where both relaxed the forms and the bands. HSE06 had no search of its own. The barrier has no spin polarisation. Single points at 420 eV, with the searches' k-points, then tested the lowest form and the highest saddle against r²SCAN's triplet and, if that lay under 2.5 eV above, against a start with opposite spins. Warnings about magnetism can come from those. There is no zero-point, thermal, spin–orbit or added dispersion term.", "known_errors": "Against measured barriers of interstitials, r²SCAN missed 13 in covalent semiconductors, mostly silicon, by 0.11 eV on average (at worst 0.75 too low); 5 of H, Li and He in TiO₂, SnO₂ and In₂O₃ by 0.42 eV on average (at worst 1.15 too low); and 10 loosely measured ones, most in nitrides, by 0.43 eV on average (at worst 1.15 too low). HSE06 did about as well. None was of a halogen or in HfO₂, ZrO₂ or Al₂O₃, and a measured barrier can include trapping or be along a harder direction. The search can miss a lower form or path. A second one, with other random starts and twice the effort, moved 3 of 97 barriers by over 0.1 eV. VASP, on the same structures, came within 0.02 eV of 18 r²SCAN barriers of closed-shell defects in hosts with a gap, on average, and 0.11 at worst.", "migration_barrier_eV": {"r2SCAN": 0.31, "HSE06": 0.31}, "r2SCAN_barrier_is_for_travel": "along [0 1 0]", "directions": {"about": "These are r²SCAN's as relaxed, and those by extent count from form A. Directions and planes are in the conventional cell, and stand for their equivalents, which together may span more dimensions than one path does. All but the lowest had a lighter search, and so are upper bounds.", "r2SCAN_barriers_by_extent_of_travel_eV": {"along [0 1 0]": 0.31, "within the (2 0 -1) plane": 2.6, "in all three dimensions": 2.78}}, "path": {"about": "Structures and energies here are r²SCAN's as relaxed, before the final single points, and energies count from form A. A letter stands for all of a form's copies by symmetry, and a hop may be taken either way. Up to five of the lowest forms are listed, with those on the path. Other atoms than those named may lie well off their sites.", "forms": {"A": {"r2SCAN_energy_eV": 0.0, "is": "Ar between the sites. Nearest to the guest are 5 O at 2.30 to 2.61 Å, 3 Ga at 2.51 to 2.57 Å, 3 Ga at 2.77 to 2.81 Å and at least 1 O at 2.81 Å."}, "B": {"r2SCAN_energy_eV": 0.49, "is": "Ar between the sites. Nearest to the guest are 6 O at 2.35 to 2.78 Å and 5 Ga at 2.58 to 2.87 Å."}, "C": {"r2SCAN_energy_eV": 0.84, "is": "Ar between the sites, with a displaced Ga atom 2.5 Å from it. Nearest to the guest are 6 O at 2.40 to 2.74 Å, 1 Ga at 2.46 Å and 4 Ga at 2.94 to 2.97 Å."}, "D": {"r2SCAN_energy_eV": 0.94, "is": "Ar 0.8 Å from a site of O, with a displaced O atom 2.5 Å from it. Nearest to the guest are 6 O at 2.46 to 2.80 Å, 2 Ga at 2.58 to 2.69 Å, 3 Ga at 2.92 to 3.01 Å and at least 1 O at 3.06 Å."}, "E": {"r2SCAN_energy_eV": 1.66, "is": "Ar 0.9 Å from a site of O, with a displaced O atom 2.3 Å from it. Nearest to the guest are 1 Ga at 2.29 Å, 1 O at 2.30 Å, 3 O at 2.56 to 2.63 Å and 1 Ga at 2.68 Å."}}, "hops": [{"hop": 1, "between": ["A", "A"], "largest_moves": "Ar by 1.7 Å", "r2SCAN_energies_along_it_eV": [0.0, 0.14, 0.31, 0.15, 0.0], "is_the_highest": true}], "a_sequence_of_hops_that_repeats": [1], "at_the_highest_saddle": "Nearest to the guest are 2 O at 2.35 Å, 2 Ga at 2.46 Å, 4 O at 2.63 to 2.69 Å and 2 Ga at 2.71 Å."}, "r2SCAN_as_relaxed_by_sites_in_the_supercell_eV": {"90": 0.32, "240": 0.31, "90, for the larger cell's form and saddle": 0.32}, "structures": {"about": "The cells are the host's r²SCAN ones. The atoms are those within 4.5 Å of the guest, in Å from it, as r²SCAN relaxed them. The saddle needn't lie beside the lowest form.", "space_group": "C2/m (12)", "conventional_cell_ang": [[12.255, 0.0, 0.0], [0.0, 3.039, 0.0], [-1.386, 0.0, 5.64]], "supercell_ang": [[13.641, 0.0, -5.64], [-2.772, 9.117, 11.281], [-2.772, -9.117, 11.281]], "lowest_form": ["Ar 0.00 0.00 0.00", "O -2.29 0.00 0.22", "O 1.51 1.60 -1.04", "O 1.51 -1.61 -1.04", "Ga 1.78 1.58 0.81", "Ga 1.78 -1.58 0.81", "Ga -1.96 0.00 -1.67", "O 0.34 1.56 2.07", "O 0.34 -1.56 2.07", "Ga 1.66 0.00 -2.22", "Ga -1.82 1.57 1.44", "Ga -1.82 -1.58 1.44", "O -0.39 0.00 -2.78", "O 2.68 0.00 1.09", "O -1.29 2.98 0.22", "O -1.29 -2.98 0.22", "O -1.77 0.00 2.76", "Ga 0.17 0.00 3.44", "O -2.75 1.60 -1.95", "O -2.75 -1.60 -1.95", "Ga -1.70 3.05 -1.57", "Ga -1.70 -3.06 -1.57", "O 3.54 0.00 -1.90", "Ga 1.60 3.08 -2.20", "Ga 1.60 -3.08 -2.20", "O -0.33 3.02 -2.84", "O -0.33 -3.03 -2.84", "O -3.70 1.67 1.26", "O -3.70 -1.67 1.26", "O 1.71 1.50 -3.60", "O 1.71 -1.50 -3.60", "O 2.69 3.12 1.09", "O 2.69 -3.12 1.09", "O 2.07 0.00 3.81", "Ga -4.34 0.00 0.73", "O -1.77 3.04 2.79", "O -1.77 -3.05 2.79"], "highest_saddle": ["Ar 0.00 0.00 0.00", "O 2.10 0.85 -0.64", "O -2.10 -0.85 0.64", "Ga 1.93 0.82 1.28", "Ga -1.93 -0.82 -1.28", "O 0.41 0.80 2.47", "O -0.41 -0.80 -2.47", "O 1.32 -2.26 -0.65", "O -1.32 2.26 0.65", "Ga 1.79 -0.79 -1.87", "Ga -1.79 0.79 1.87", "Ga 1.69 -2.29 1.15", "Ga -1.69 2.29 -1.15", "O 2.72 -0.81 1.51", "O -2.72 0.81 -1.51", "O 0.26 -2.21 2.37", "O -0.26 2.21 -2.37", "Ga -1.71 -2.33 1.80", "Ga 1.71 2.33 -1.80", "O -1.75 -0.71 3.19", "O 1.75 0.71 -3.19", "Ga 0.18 -0.73 3.82", "Ga -0.18 0.73 -3.82", "O 2.74 2.41 1.55", "O -2.74 -2.41 -1.55", "O -1.25 -3.80 0.61", "O 1.25 3.80 -0.61", "O 3.65 -0.85 -1.59", "O -3.65 0.86 1.59", "O 1.74 -2.28 -3.21", "O -1.74 2.28 3.20", "Ga -1.67 -3.85 -1.17", "Ga 1.67 3.85 1.17", "Ga 0.18 2.26 3.85", "Ga -0.19 -2.26 -3.85", "Ga 1.59 -3.80 -1.79", "Ga -1.59 3.80 1.79"]}, "warnings_in_any_run_including_those_set_aside": {"cutoff_below_recommended": "The cutoff of 420 eV is below the recommended 510 eV.", "barrier_in_doubt": "The path is highest at an end point, so it has no barrier, to the accuracy of force_tolerance.", "neb_end_point": "The last end point is at least 0.098 eV higher than another geometry on the same side of the energy maximum, so the barrier from this end point is underestimated.", "lost_moment": "An atom or the cell lost its initial magnetic moment."}, "run_times": ["a first look at one charge, with several r²SCAN relaxations side by side, in our DFT code (91 atoms): 247 s on 16 vCPUs (AMD EPYC).", "a stretch of the search, which is many r²SCAN relaxations and elastic bands, in our DFT code, 2 runs (91 to 241 atoms): 5,140 to 5,182 s each on 16 vCPUs (AMD EPYC).", "r²SCAN single point, in our DFT code, 2 runs (91 atoms): 15 to 19 s each on 16 vCPUs (AMD EPYC).", "r²SCAN single point, at the higher cutoff and on the finer mesh, in our DFT code, 2 runs (241 atoms): 231 to 259 s each on 16 vCPUs (AMD EPYC).", "relaxations in r²SCAN and then in HSE06, in our DFT code (91 atoms): 106 s on 16 vCPUs (AMD EPYC).", "elastic bands in r²SCAN and then in HSE06, with their ends' relaxations, in our DFT code (91 atoms): 320 s on 16 vCPUs (AMD EPYC).", "HSE06 single point, in our DFT code (91 atoms): 79 s on 16 vCPUs (AMD EPYC).", "r²SCAN single points that test a closed shell against spin-polarised states, in our DFT code, 3 runs (91 to 241 atoms): 52 to 315 s each on 16 vCPUs (AMD EPYC)."]}